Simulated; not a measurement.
{"formula": "Mn2Fe", "space_group": "Cm", "property": "magnetic moments under pressure", "method": {"name": "r²SCAN, from cells of slightly less and more volume with the shape and atoms relaxed, at 0 K", "program": "dft", "known_error": "In our tests of r²SCAN on three strongly magnetic metals, the net moment's fall with pressure was within 12% of the measured one in two of them, but three times too small in YFe₂, and in 29 crystals whose d ln m/d ln V was 1 or more, another meta-GGA found no magnetic order in half, and typically differed by a factor of two in the rest."}, "notes": ["r²SCAN can give V, Cr or Mn moments that are too large, or that the real metal lacks, and may then make it far too soft. In one test, on ten metals in which a third or more of the atoms were of those elements and had at least 1 μB, three bulk moduli were 24 to 43% below the measured ones, and the rest within 18%.", "The remaining notes are on the crystal's structure and ground state.", "r²SCAN puts the magnetic metals Cr, Fe and Co too low in energy beside many of their compounds, so one that has been made can seem unstable, most of all where that element is among its competing phases.", "r²SCAN can give a metal moments that are too large, or that the real one lacks, and can choose the wrong order.", "r²SCAN's large moments on Mn made several metals' volumes over 5% too large in our tests."], "caution": "The crystal's structure or ground state is in some doubt; see the notes after the results.", "values": {"log_moment_slope_with_log_volume": 0.85, "hydrostatic_bulk_modulus_GPa": 95.3}, "structure": {"cell": {"a": 8.969, "b": 3.197, "c": 5.713, "beta": 108.33}, "sites": [["Mn", "2a", 0, 0, 0], ["Mn", "2a", 0.0034, 0, 0.5067], ["Mn", "2a", 0.3364, 0, 0.6762], ["Mn", "2a", 0.6724, 0, 0.3535], ["Fe", "2a", 0.3251, 0, 0.1591], ["Fe", "2a", 0.6728, 0, 0.8613]], "relaxed_in": "r²SCAN", "starting_structure": "a calculated one from the Alexandria database"}, "ground_state": {"method": "r²SCAN", "program": "dft", "energy_above_hull_meV_per_atom": 51, "magnetic_order": "antiferromagnetic"}, "notes_on_the_results": {"notes": ["With 2% less and more volume (steps of 0.02 in ln V), and the shape and atoms relaxed, in the same magnetic order, the pressure changes by +1.99 and −1.82 GPa, which is a bulk modulus of 95.3 GPa. Each 1% of volume changes a by 0.34%, b by 0.37% and c by 0.29%, and the angles too.", "The integral of the spin density's size, which is 3.29 μB per atom, changes by −1.72% when squeezed and by +1.66% when stretched, so d ln m/d ln V is 0.85.", "The remaining notes are on the crystal's structure and ground state.", "The crystal's relaxation moved far from the starting structure."]}, "run_times": {"this_property": ["r²SCAN relaxation in a fixed cell, 7 runs (12 atoms, 576 k-points, spin-polarised): from 39 s (1 step) to 1.7 min (7 steps) on 16 vCPUs (AMD EPYC), summing to 8.5 min."]}}